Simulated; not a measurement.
{"formula": "Co5Al6", "space_group": "Immm", "property": "phonon-limited electrical resistivity", "method": {"name": "An attempt at harmonic phonons and their coupling to each spin's electrons by linear response in PBEsol, without spin–orbit coupling", "program": "dft", "known_error": "It leaves out magnons and disorder of the spins, and in our tests it gave 0.24 to 0.79 times the measured resistivities of seven magnets that are ordered at 300 K, and Fe's current a polarisation of 21%, against 77% measured in a film (arXiv:2412.20531)."}, "notes": ["It's in PBEsol since we don't run r²SCAN's linear response on magnets.", "The remaining notes are on the crystal's structure and ground state.", "r²SCAN puts the magnetic metals Cr, Fe and Co too low in energy beside many of their compounds, so one that has been made can seem unstable, most of all where that element is among its competing phases."], "caution": "The crystal's structure or ground state is in some doubt; see the notes after the results.", "structure": {"cell": {"a": 4.013, "b": 5.568, "c": 12.006}, "sites": [["Co", "2a", 0, 0, 0], ["Co", "4i", 0, 0, 0.3281], ["Co", "4j", 0.5, 0, 0.1626], ["Al", "4h", 0, 0.238, 0.5], ["Al", "8l", 0, 0.2557, 0.1639]], "relaxed_in": "r²SCAN", "starting_structure": "a calculated one from the Alexandria database"}, "values": {"resistivity_300K_microohm_cm": null}, "ground_state": {"method": "r²SCAN", "program": "dft", "energy_above_hull_meV_per_atom": 47, "magnetic_order": "antiferromagnetic", "kind_of_order_is_decided_in_this_method": false}, "notes_on_the_results": {"notes": ["No value is given. PBEsol loses its moments, so the response would be of another state than the ground state's. Either state may be the real one.", "The remaining notes are on the crystal's structure and ground state.", "The magnetic order is undecided, since the lowest states are too close to rank with confidence. DFT often gives a metal weak moments that the real one lacks, so this one's may not be real."]}, "run_times": {"this_property": ["PBEsol single point (22 atoms, 36 k-points, spin-polarised): 14 s on 4 vCPUs (Intel Xeon Platinum 8259CL).", "PBEsol single point, 2 runs (22 atoms, 405 k-points): 7 s and 14 s (spin-polarised) on 16 vCPUs (AMD EPYC).", "PBEsol relaxation (22 atoms, 180 k-points, 5 steps): 12 s on 16 vCPUs (Intel Xeon).", "Together these used 9.7 vCPU-minutes."]}}